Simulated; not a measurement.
{"formula": "Na2S", "space_group": "Fm-3m", "property": "point defect", "of": {"defect": "Na vacancy"}, "method": {"name": "HSE06 supercell at one k-point, with the atoms held where r²SCAN left them after a search in PBEsol, and corrected for its size", "program": "VASP 6.6.1, with our DFT code for the band gap and the permittivities, and pydefect 0.10.1 for the correction", "known_error": "This sort of defect wasn't checked systematically, but donors' levels deeper than 0.1 eV were 0.3 eV from measured ones on average, and anion vacancies' 0.5 eV; it binds localised holes less deeply than our study in r²SCAN, by up to 2 eV in the widest gaps."}, "notes": ["Charges from +1 to −1 were calculated, in a supercell of 48 atoms whose images lie 11.3 Å apart. There, at one mean-value k-point, away from Γ, VASP relaxed six defect structures with PBEsol, and then, with r²SCAN, the best at each charge that the defect held. A relaxation stops, often at its first step in the second functional, once it is predicted to gain under 4 meV more in the first or 8 meV in the second, and that gain is counted. One that runs out of steps may have up to 50 meV left. The size correction (after Kumagai and Oba) uses a static permittivity of 6.2.", "The remaining notes are on the crystal's structure and ground state.", "The gap in r²SCAN is typically 20 to 30% too narrow, by our tests."], "caution": "Some of these results are doubtful; see the notes after them.", "values": {"host_band_gap_eV": 3.53, "stable_charges": [0, -1], "further_charges_may_be_stable": true, "transition_levels": [{"charges": "0/-1", "above_valence_band_eV": null, "below_conduction_band_eV": null}]}, "structure": {"cell": {"a": 6.509}, "sites": [["Na", "8c", 0.25, 0.25, 0.25], ["S", "4a", 0, 0, 0]], "relaxed_in": "r²SCAN", "starting_structure": "a measured one from the Crystallography Open Database"}, "ground_state": {"method": "r²SCAN", "program": "our DFT code", "energy_above_hull_meV_per_atom": 0, "magnetic_order": "none"}, "notes_on_the_results": {"notes": ["VASP then ran HSE06 on two of the defect's structures and on the perfect cell, with the atoms held. Those are the states that were stable in r²SCAN or might become so, and the hybrid hasn't tested any other charge. The valence-band top is the perfect cell's highest level, moved by r²SCAN's step from its k-point to the true top, and the gap of 3.5 eV is HSE06's by our DFT code.", "As the Fermi level rises through the gap, the defect's charge goes from 0 to −1. (0/−1) isn't settled: at a charge of 0, the study in r²SCAN, with self-interaction taken out, traps its hole, and the hybrid binds it less than that study does, and by under 0.6 eV if at all, on a structure from that study. It isn't known whether the defect can turn positive.", "Counting from the valence-band top, the study from r²SCAN's energies, in the same gap, has (0/−1) at 1.30 eV. That study's energy at a charge of 0 isn't plain r²SCAN's, whose self-interaction tends to spread a carrier. The trapped hole's energy is taken from its orbital, as calculated in the same structure without that carrier.", "At a charge of −1, its 4 nearest S (at first 2.82 Å away) move about 0.2 Å outwards, and its 6 nearest Na (at first 3.25 Å away) move about 0.25 Å inwards.", "With self-interaction taken out, the study in r²SCAN traps a hole 1.30 eV from the valence-band top, at a charge of 0. Methods can differ by half an eV or more on such a carrier, even on one structure.", "These further numbers aren't settled. A state at a charge of 0 isn't counted, since a carrier is bound less than in r²SCAN with its self-interaction taken out. If it is counted, then by HSE06's own states, at 0 and −1, (0/−1) lies 0.54 eV above the valence-band top.", "No starting structure put a second hole into the first one's distortion, so a state with two may lie lower than any here, which would deepen its level or add one.", "HSE06 often makes so wide a gap too narrow, by a few tenths of an eV or, in the widest, by over 2 eV, so levels may lie further from one edge or both than is given, and one just inside the true gap may be missed.", "The remaining notes are on the crystal's structure and ground state.", "Learned potentials relaxed some other structures of this formula and put them higher, and DFT didn't calculate them, so one may still be lower."]}, "run_times": {"this_property": ["Our DFT code, r²SCAN single point (3 atoms, 5×5×5 k-mesh): 5 s on 4 vCPUs (AMD EPYC).", "Our DFT code, HSE06 single point with band energies (3 atoms, 4×4×4 k-mesh, bands at 1 k-point): 8 s on 16 vCPUs (AMD EPYC).", "Our DFT code, r²SCAN single point with band energies (3 atoms, 7×7×7 k-mesh, bands at 4 k-points): 5 s on 4 vCPUs (AMD EPYC).", "Our DFT code, r²SCAN DFPT Γ-point phonons, permittivity and Born charges with their ground state (3 atoms, 5×5×5 k-mesh, further k-points of its own for the field's response): 16 s on 4 vCPUs (Intel Xeon).", "pydefect, finite-size charge corrections, 9 runs: 2 to 4 s each on 4 vCPUs (Intel Xeon), summing to 27 s.", "Its runs, timed or not, include those on the perfect crystal, and the semilocal search for the defect's structures."]}}